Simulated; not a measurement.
{"material": "amorphous Sc₂O₃ on monolayer WS₂", "family": "amorphous insulators on monolayer channels", "design": {"channel": "WS2", "host": "Sc", "guest": null, "share": 0.3, "nitrogen": 0}, "what": "one periodic stack of amorphous Sc₂O₃ and monolayer WS₂, with two interfaces", "formula": "Sc46W12H8O73S24", "method": "A stack is periodic, with one perfect trigonal prismatic sheet of 12 formula units between the two faces of a film of the insulator. The film was melted and quenched alone by the learned potential PET-MAD, with every mass set to 25 u, and four hydrogens on each face, which extra anions balance (two H₂O in an oxide). Restraints kept it within 21 Å, the anions apart, and each hydrogen on an anion near its face. That potential, with D3's dispersion, laid the sheet on the film and set the stack's height. Then r²SCAN+rVV10 relaxed its atoms for up to about eight steps at Γ, and r²SCAN at one other k-point lined up the sheet and the film's middle by the potentials at their atoms. The insulator's edges are medians over 6 cells of the glass alone, which PET-MAD quenched and r²SCAN relaxed. They are from PBE0 with 1/ε∞ of exact exchange, in one snapshot of PET-MAD's zero-point and 300 K vibrations. The sheet is cut from the 2H crystal, as r²SCAN+rVV10 relaxes that. Its edges are the free sheet's in HSE06, each moved as spin–orbit coupling moves r²SCAN's. The code is our DFT code, but for the crystal, the spin–orbit shifts and the glass's ε∞, which are VASP's.", "check_against_measurements": {"summary": "This method failed its check, against 20 barriers for holes by photoemission on MoS₂ and WS₂ of one or more layers. A change of insulator was 1.31 eV off (root mean square), where 0.5 was allowed and predicting no change gives 1.28. The values were 1.0 eV off, and the worst, one each of TiO₂ and ZnO, 2.5 eV. Three changes of channel on silica were 0.95 eV off, against 0.57. Six conduction edges by internal photoemission were from 0.4 eV too low to 1.4 eV too high. These figures are from before hydrogen was tethered to the anions in the melt. The channel's gap, which the barrier for electrons subtracts, is unchecked, as are the density, the permittivity and the bonds.", "properties": {}}, "caveats": ["The barriers rest on the dipoles of the film's faces, which the potential and the assumed amount of hydrogen set, and the standard errors leave that out. The potential feels no long-range field, and nothing keeps a film unpolarised. So a stack's barriers are for the film's middle, between faces whose own can differ by 2 eV. An insulator that is grown on a sheet may meet it quite differently, and its screening of the sheet's gap isn't included.", "A stack has a gap if r²SCAN gives it over 0.3 eV at its one k-point. The others are averaged in, and the mean is unsound if they are the majority.", "By our own rule, a cell is partly crystallised if its cations' strongest Bragg peak is over half a perfect crystal's. Glassy ones have 0.15 to 0.4 of it, and some lie between.", "The hybrid's gaps of these glasses can miss those of real films by about 2 eV either way. Silica's is 9.9 eV against a measured 8.9 (Afanas'ev and Stesmans, 2000).", "The quick quench leaves defects in some films, such as molecules of water, or silicon with under four anions."], "this_stack": {"electron_barrier_ev": 2.983, "hole_barrier_ev": 0.704, "r2scan_gap_at_one_k_point_ev": 1.887}, "mean_of_all_stacks": {"electron_barrier_ev": 2.327, "hole_barrier_ev": 1.36, "percent_with_a_gap": 100.0}, "partly_crystallised": false, "strongest_bragg_peak_of_the_cations": 0.268, "closest_pair_across_without_hydrogen": {"atoms": "S–O", "angstrom": 2.84}, "hydrogens_on_no_anion": 0, "oxygens_with_two_or_more_hydrogens": 0, "quench_ps": 14.1, "structure_from_learned_potential": {"lattice_angstrom": [[10.97, 0.0, 0.0], [-5.485, 9.5, 0.0], [0.0, 0.0, 23.023]], "sites_fractional": [["W", 0.1411, 0.6705, 0.0603], ["S", 0.809, 0.3374, 0.992], ["S", 0.8091, 0.3377, 0.1282], ["W", 0.3098, 0.0053, 0.0612], ["S", 0.9753, 0.6701, 0.992], ["S", 0.975, 0.6707, 0.128], ["W", 0.1413, 0.1718, 0.0606], ["S", 0.8078, 0.8378, 0.9916], ["S", 0.8089, 0.8385, 0.128], ["W", 0.3088, 0.506, 0.06], ["S", 0.9759, 0.1708, 0.9923], ["S", 0.9751, 0.1712, 0.1284], ["W", 0.4754, 0.838, 0.0611], ["S", 0.1422, 0.5049, 0.9921], ["S", 0.1419, 0.5046, 0.1279], ["W", 0.4763, 0.3387, 0.0612], ["S", 0.1426, 0.0042, 0.9936], ["S", 0.1384, 0.0015, 0.1264], ["W", 0.6433, 0.6711, 0.0607], ["S", 0.3092, 0.3379, 0.9928], ["S", 0.3084, 0.3408, 0.1275], ["W", 0.8092, 0.0045, 0.0601], ["S", 0.4784, 0.6729, 0.993], ["S", 0.4756, 0.6714, 0.1284], ["W", 0.6428, 0.1715, 0.0601], ["S", 0.3086, 0.8393, 0.9938], ["S", 0.308, 0.8368, 0.1282], ["W", 0.8086, 0.5039, 0.0602], ["S", 0.4753, 0.172, 0.9933], ["S", 0.4778, 0.1719, 0.1282], ["W", 0.9729, 0.8351, 0.0597], ["S", 0.6416, 0.5038, 0.9926], ["S", 0.6428, 0.5047, 0.1288], ["W", 0.9751, 0.3373, 0.0601], ["S", 0.6406, 0.0028, 0.9927], ["S", 0.6426, 0.0049, 0.1281], ["Sc", 0.3186, 0.7154, 0.2889], ["Sc", 0.6117, 0.2962, 0.5972], ["O", 0.4569, 0.2876, 0.4366], ["O", 0.6161, 0.4307, 0.5309], ["O", 0.7812, 0.9763, 0.7571], ["O", 0.7934, 0.0252, 0.8727], ["Sc", 0.7471, 0.1527, 0.8227], ["Sc", 0.4463, 0.0439, 0.7126], ["O", 0.8579, 0.4436, 0.4976], ["O", 0.9505, 0.8749, 0.8056], ["Sc", 0.8302, 0.7675, 0.3863], ["O", 0.419, 0.374, 0.8325], ["O", 0.8031, 0.9825, 0.6273], ["Sc", 0.7695, 0.7761, 0.7668], ["O", 0.1366, 0.2425, 0.3016], ["O", 0.3214, 0.9298, 0.2619], ["Sc", 0.657, 0.3224, 0.4652], ["O", 0.9995, 0.2551, 0.6543], ["O", 0.1095, 0.549, 0.6045], ["Sc", 0.3058, 0.3523, 0.2568], ["O", 0.1395, 0.1408, 0.8714], ["Sc", 0.3277, 0.2396, 0.6643], ["O", 0.2813, 0.5234, 0.2652], ["O", 0.0733, 0.8123, 0.4097], ["Sc", 0.4279, 0.1521, 0.2894], ["O", 0.7039, 0.6853, 0.5977], ["Sc", 0.7888, 0.1047, 0.6902], ["Sc", 0.5554, 0.8513, 0.7519], ["O", 0.2641, 0.9677, 0.5096], ["O", 0.536, 0.4034, 0.6443], ["O", 0.7485, 0.2151, 0.4159], ["O", 0.6109, 0.1743, 0.3169], ["O", 0.8301, 0.7498, 0.4754], ["O", 0.8844, 0.7736, 0.6958], ["Sc", 0.7757, 0.9282, 0.4849], ["Sc", 0.3019, 0.8432, 0.8238], ["O", 0.4749, 0.3595, 0.2941], ["Sc", 0.9267, 0.8884, 0.6162], ["Sc", 0.4203, 0.8959, 0.5031], ["O", 0.5866, 0.7231, 0.8192], ["Sc", 0.1413, 0.6664, 0.4056], ["Sc", 0.48, 0.4908, 0.572], ["Sc", 0.5985, 0.017, 0.3777], ["O", 0.5733, 0.9505, 0.6729], ["O", 0.1584, 0.1087, 0.4473], ["O", 0.7513, 0.2358, 0.6315], ["O", 0.0058, 0.466, 0.3949], ["Sc", 0.5296, 0.4434, 0.3726], ["O", 0.8477, 0.1376, 0.5124], ["O", 0.6176, 0.6555, 0.3777], ["Sc", 0.2516, 0.3286, 0.4594], ["O", 0.5863, 0.8678, 0.4366], ["O", 0.5848, 0.7065, 0.7076], ["O", 0.1339, 0.1545, 0.7583], ["O", 0.9517, 0.2599, 0.7871], ["O", 0.1033, 0.5034, 0.7191], ["O", 0.9655, 0.9978, 0.5372], ["O", 0.8098, 0.4973, 0.6133], ["O", 0.2812, 0.6974, 0.4755], ["O", 0.3233, 0.4063, 0.7133], ["O", 0.1571, 0.8035, 0.672], ["Sc", 0.2885, 0.1528, 0.8082], ["Sc", 0.4787, 0.5275, 0.766], ["O", 0.9491, 0.3531, 0.292], ["Sc", 0.6565, 0.3505, 0.7691], ["O", 0.0887, 0.692, 0.8045], ["O", 0.2639, 0.9726, 0.7659], ["O", 0.5325, 0.86, 0.3099], ["O", 0.4287, 0.9807, 0.4175], ["O", 0.0659, 0.2681, 0.4087], ["O", 0.9651, 0.8894, 0.3196], ["O", 0.6668, 0.5457, 0.7588], ["Sc", 0.9447, 0.3196, 0.4642], ["O", 0.3391, 0.4376, 0.3876], ["Sc", 0.9725, 0.4823, 0.786], ["O", 0.2902, 0.3056, 0.5836], ["O", 0.1339, 0.6965, 0.3159], ["Sc", 0.0486, 0.9023, 0.4892], ["Sc", 0.2257, 0.9238, 0.5982], ["Sc", 0.0707, 0.1937, 0.579], ["O", 0.7192, 0.4534, 0.3872], ["Sc", 0.1326, 0.8742, 0.3208], ["Sc", 0.2492, 0.6893, 0.6637], ["Sc", 0.5963, 0.8544, 0.8813], ["O", 0.3318, 0.0273, 0.8683], ["O", 0.8679, 0.9624, 0.4072], ["Sc", 0.9688, 0.0671, 0.8172], ["Sc", 0.7286, 0.5774, 0.6689], ["O", 0.2665, 0.0746, 0.3466], ["Sc", 0.8283, 0.5962, 0.5358], ["O", 0.5962, 0.8869, 0.5449], ["O", 0.0109, 0.7881, 0.5652], ["O", 0.297, 0.6411, 0.3684], ["Sc", 0.5941, 0.7935, 0.6233], ["O", 0.3613, 0.7348, 0.8814], ["Sc", 0.058, 0.0951, 0.3673], ["Sc", 0.067, 0.8218, 0.7468], ["O", 0.7778, 0.3501, 0.8331], ["Sc", 0.4493, 0.6564, 0.4224], ["Sc", 0.1173, 0.3219, 0.7267], ["Sc", 0.9398, 0.4289, 0.6492], ["Sc", 0.326, 0.0842, 0.4326], ["Sc", 0.1399, 0.415, 0.3421], ["O", 0.3288, 0.8161, 0.5862], ["O", 0.8408, 0.4651, 0.723], ["Sc", 0.7972, 0.3451, 0.3475], ["O", 0.1198, 0.3641, 0.5177], ["O", 0.1253, 0.056, 0.6323], ["O", 0.6531, 0.1598, 0.746], ["O", 0.5827, 0.1551, 0.5293], ["O", 0.4104, 0.1105, 0.6366], ["Sc", 0.2547, 0.5743, 0.5458], ["Sc", 0.7027, 0.0872, 0.5694], ["O", 0.542, 0.9577, 0.8279], ["O", 0.3563, 0.7953, 0.7434], ["O", 0.404, 0.6168, 0.6082], ["O", 0.448, 0.2282, 0.7439], ["O", 0.4042, 0.5304, 0.4963], ["O", 0.304, 0.171, 0.2253], ["H", 0.581, 0.8074, 0.3158], ["H", 0.3118, 0.9244, 0.2201], ["H", 0.2217, 0.0941, 0.2079], ["H", 0.9388, 0.304, 0.2562], ["H", 0.3004, 0.6536, 0.9044], ["H", 0.1342, 0.0911, 0.9067], ["H", 0.4089, 0.3928, 0.8725], ["H", 0.3738, 0.0563, 0.9061]]}, "structure_after_r2scan": {"lattice_angstrom": [[10.97, 0.0, 0.0], [-5.485, 9.5, 0.0], [0.0, 0.0, 23.023]], "sites_fractional": [["W", 0.1322, 0.6639, 0.0617], ["S", 0.8003, 0.331, 0.9939], ["S", 0.8012, 0.3311, 0.1305], ["W", 0.3008, 0.999, 0.0637], ["S", 0.9657, 0.664, 0.9935], ["S", 0.9667, 0.664, 0.1306], ["W", 0.1334, 0.1656, 0.0628], ["S", 0.8002, 0.8312, 0.9939], ["S", 0.8009, 0.8317, 0.1308], ["W", 0.3005, 0.4993, 0.0615], ["S", 0.9673, 0.164, 0.9939], ["S", 0.9667, 0.1651, 0.131], ["W", 0.4671, 0.8313, 0.0625], ["S", 0.1331, 0.4981, 0.9932], ["S", 0.1336, 0.498, 0.1299], ["W", 0.4673, 0.3327, 0.0633], ["S", 0.1344, 0.9981, 0.9954], ["S", 0.1312, 0.9964, 0.1304], ["W", 0.6347, 0.6648, 0.0628], ["S", 0.3007, 0.3313, 0.9943], ["S", 0.3001, 0.3351, 0.1302], ["W", 0.8011, 0.9982, 0.0624], ["S", 0.4703, 0.6663, 0.9942], ["S", 0.4668, 0.6643, 0.1306], ["W", 0.6344, 0.1649, 0.0624], ["S", 0.3002, 0.8338, 0.9952], ["S", 0.299, 0.8284, 0.1298], ["W", 0.8003, 0.4976, 0.0623], ["S", 0.4672, 0.166, 0.9955], ["S", 0.4696, 0.1661, 0.1312], ["W", 0.9661, 0.8302, 0.0622], ["S", 0.6335, 0.4978, 0.9944], ["S", 0.6348, 0.4986, 0.1313], ["W", 0.9672, 0.3309, 0.0619], ["S", 0.6334, 0.9972, 0.9943], ["S", 0.634, 0.998, 0.1307], ["Sc", 0.3201, 0.7066, 0.2906], ["Sc", 0.6174, 0.3004, 0.5986], ["O", 0.445, 0.2815, 0.4386], ["O", 0.6182, 0.43, 0.53], ["O", 0.7866, 0.981, 0.7573], ["O", 0.7968, 0.0315, 0.8729], ["Sc", 0.7534, 0.1601, 0.8214], ["Sc", 0.4554, 0.0529, 0.7128], ["O", 0.8561, 0.442, 0.498], ["O", 0.9555, 0.8808, 0.8049], ["Sc", 0.8044, 0.7765, 0.3824], ["O", 0.4099, 0.3834, 0.8328], ["O", 0.8191, 0.9923, 0.6269], ["Sc", 0.7743, 0.7799, 0.7662], ["O", 0.1065, 0.2254, 0.2978], ["O", 0.3323, 0.9231, 0.2604], ["Sc", 0.6463, 0.3091, 0.4663], ["O", 0.007, 0.2636, 0.6539], ["O", 0.1186, 0.5531, 0.6025], ["Sc", 0.3075, 0.3463, 0.2775], ["O", 0.1418, 0.1424, 0.872], ["Sc", 0.3293, 0.2447, 0.6641], ["O", 0.2768, 0.5148, 0.265], ["O", 0.1268, 0.8382, 0.4115], ["Sc", 0.4438, 0.149, 0.2844], ["O", 0.7151, 0.6931, 0.5951], ["Sc", 0.8032, 0.1139, 0.691], ["Sc", 0.563, 0.8585, 0.7484], ["O", 0.27, 0.9771, 0.5108], ["O", 0.5399, 0.4096, 0.6432], ["O", 0.7524, 0.2144, 0.4178], ["O", 0.6201, 0.1614, 0.3165], ["O", 0.8392, 0.7635, 0.4667], ["O", 0.8876, 0.7793, 0.695], ["Sc", 0.7806, 0.9383, 0.4865], ["Sc", 0.3079, 0.8525, 0.821], ["O", 0.4976, 0.3555, 0.2939], ["Sc", 0.9323, 0.8895, 0.6144], ["Sc", 0.4306, 0.9019, 0.5049], ["O", 0.5886, 0.7289, 0.817], ["Sc", 0.1447, 0.6624, 0.4065], ["Sc", 0.4783, 0.4846, 0.5679], ["Sc", 0.6172, 0.0164, 0.3802], ["O", 0.5903, 0.9616, 0.6702], ["O", 0.1462, 0.098, 0.4383], ["O", 0.76, 0.2454, 0.6337], ["O", 0.9971, 0.4647, 0.3937], ["Sc", 0.5287, 0.4346, 0.3731], ["O", 0.8535, 0.1428, 0.5165], ["O", 0.5991, 0.6479, 0.3723], ["Sc", 0.2467, 0.3162, 0.4501], ["O", 0.5786, 0.8588, 0.4418], ["O", 0.5885, 0.7101, 0.7054], ["O", 0.1401, 0.1612, 0.7573], ["O", 0.9552, 0.2624, 0.7843], ["O", 0.1117, 0.5122, 0.7185], ["O", 0.9713, 0.9994, 0.5342], ["O", 0.8149, 0.5036, 0.6122], ["O", 0.288, 0.6988, 0.4765], ["O", 0.3294, 0.4133, 0.7116], ["O", 0.1539, 0.8053, 0.6696], ["Sc", 0.2936, 0.1612, 0.8076], ["Sc", 0.4836, 0.532, 0.7646], ["O", 0.9391, 0.3585, 0.2877], ["Sc", 0.6674, 0.3588, 0.7674], ["O", 0.0989, 0.7018, 0.8025], ["O", 0.2695, 0.9817, 0.7644], ["O", 0.5274, 0.8392, 0.3183], ["O", 0.461, 0.0082, 0.4249], ["O", 0.0581, 0.2692, 0.4068], ["O", 0.9668, 0.8864, 0.3271], ["O", 0.6721, 0.5515, 0.7582], ["Sc", 0.9419, 0.3213, 0.4651], ["O", 0.3225, 0.3987, 0.3693], ["Sc", 0.9818, 0.4917, 0.7851], ["O", 0.2894, 0.3109, 0.5856], ["O", 0.1398, 0.6959, 0.3169], ["Sc", 0.0562, 0.9028, 0.487], ["Sc", 0.2337, 0.9359, 0.5976], ["Sc", 0.0666, 0.1933, 0.5777], ["O", 0.7116, 0.4429, 0.3911], ["Sc", 0.1413, 0.8759, 0.3233], ["Sc", 0.2537, 0.7005, 0.6611], ["Sc", 0.5995, 0.8613, 0.8778], ["O", 0.3301, 0.0299, 0.8685], ["O", 0.8295, 0.9714, 0.3986], ["Sc", 0.9737, 0.0724, 0.8155], ["Sc", 0.7325, 0.5835, 0.6672], ["O", 0.2892, 0.0755, 0.341], ["Sc", 0.8289, 0.5959, 0.5339], ["O", 0.609, 0.8942, 0.5454], ["O", 0.0127, 0.7875, 0.5616], ["O", 0.2854, 0.6174, 0.3697], ["Sc", 0.6019, 0.7943, 0.6213], ["O", 0.3681, 0.7469, 0.8822], ["Sc", 0.0312, 0.0913, 0.3648], ["Sc", 0.0724, 0.8304, 0.7444], ["O", 0.7876, 0.3587, 0.8324], ["Sc", 0.4457, 0.6601, 0.423], ["Sc", 0.125, 0.3318, 0.7255], ["Sc", 0.9469, 0.4377, 0.6483], ["Sc", 0.322, 0.0725, 0.4282], ["Sc", 0.1201, 0.4083, 0.3382], ["O", 0.3433, 0.8328, 0.5895], ["O", 0.8506, 0.4752, 0.7222], ["Sc", 0.7924, 0.342, 0.3487], ["O", 0.1213, 0.3574, 0.5149], ["O", 0.1309, 0.057, 0.6314], ["O", 0.6619, 0.168, 0.7452], ["O", 0.5872, 0.1557, 0.5338], ["O", 0.4167, 0.1194, 0.6379], ["Sc", 0.2545, 0.5623, 0.5428], ["Sc", 0.7067, 0.0905, 0.5743], ["O", 0.5471, 0.9654, 0.8252], ["O", 0.3664, 0.8134, 0.7393], ["O", 0.4156, 0.6206, 0.6006], ["O", 0.457, 0.2387, 0.746], ["O", 0.3997, 0.5151, 0.4879], ["O", 0.2998, 0.1757, 0.2274], ["H", 0.5638, 0.7763, 0.3281], ["H", 0.3098, 0.9104, 0.2196], ["H", 0.2024, 0.103, 0.2266], ["H", 0.9226, 0.2938, 0.2565], ["H", 0.3066, 0.6588, 0.9009], ["H", 0.1366, 0.078, 0.9018], ["H", 0.3907, 0.4001, 0.8719], ["H", 0.3771, 0.061, 0.9052]]}, "definitions": "The barrier for holes is the channel's valence edge less the insulator's, and that for electrons is the insulator's conduction edge less the channel's. By our own rule, the glass's valence edge passes over one filled level for every 20 anions, which in oxides usually puts it 0.2 to 0.7 eV under the highest, and with nitrogen can put it further. Its conduction edge passes over up to as many empty levels that are spread over fewer than ten atoms.", "run_times": ["r²SCAN and HSE06 on the channel in our DFT code, 2 runs (3 to 12 atoms): 22 to 28 s each on 16 vCPUs (AMD EPYC, Intel Xeon).", "melt, quench and vibrations of the glass with PET-MAD, 6 runs (105 atoms): 959 to 2,937 s each on 4 vCPUs (AMD EPYC, Intel Xeon).", "r²SCAN relaxation of the glass in our DFT code, 6 runs (105 atoms): 75 to 466 s each on 16 vCPUs (AMD EPYC, Intel Xeon).", "levels of the glass in our DFT code, once with HSE06 and twice with dielectric-dependent PBE0, 6 runs (105 atoms): 253 to 497 s each on 16 vCPUs (AMD EPYC).", "melt and quench of the film with PET-MAD, 16 runs (127 atoms): 1,315 to 2,535 s each on 4 vCPUs (AMD EPYC, Intel Xeon).", "relaxation of the sheet on the film with PET-MAD and D3, 16 runs (163 atoms): 338 to 581 s each on 4 vCPUs (AMD EPYC).", "r²SCAN+rVV10 relaxation of the stack in our DFT code, 16 runs (163 atoms): 59 to 122 s each on 16 vCPUs (AMD EPYC, Intel Xeon)."]}